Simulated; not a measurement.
{"film": "hydrogenated amorphous silicon carbide (SiC:H) with 42% H", "guest": "Bi", "charge": "0", "method": "Plane-wave PAW DFT in our DFT code, at Γ, in fixed periodic cells with one added atom of the guest. Many starts were proposed by a learned potential, and r²SCAN found every structure here, with a cutoff of 330 eV, coarse grids and a held total spin. Energies are single points at those structures, with a free spin and the program's search for lower electronic states, in r²SCAN, r²SCAN+rVV10 and PBEsol at 570 eV, and in HSE06 and DD-PBE0 at 510 eV. (The cutoffs are smooth, and the program's warnings quote their upper ends, 10% higher.) Another method may prefer another site, spin or path than r²SCAN's. DD-PBE0 is PBE0 with 1/ε∞ of exact exchange, here 0.24. A full shell with a wide gap was tested for a magnetic state only in r²SCAN. There is no spin–orbit coupling, and no thermal or zero-point term. A cell's highest filled and lowest empty Kohn–Sham levels are given where they lie at the guest, shifted for its images, which can put them outside the gap.", "cells": "The film is modelled by 5 periodic cells, with no surface, which were chosen from 12 for a low energy and a wide gap. Each was built from chosen groups, with no dangling bond, by Wooten, Winer and Weaire's bond switching on our own rough springs, at a chosen 1.95 g/cm³, so its chemistry is assumed, and a deposited film has more defects. The learned potential PET-MAD-S 1.6 then relaxed each, with or without a brief anneal, and kept whichever of 70 or more local disturbances lowered it, and r²SCAN+rVV10 relaxed it to zero stress. This record uses 3 of them.", "check_against_measurements": "This film and charge haven't been checked. In the method's main check, which it missed, singly charged ions' barriers in SiO₂ and As₂Se₃ were about a quarter too low. Six looser comparisons were from 56% too low to 31% too high, and four disputed or doubtful measurements were missed by factors of 2 to 9.", "known_errors": "Cells' barriers scatter by a median 21% of their mean. A missed chain leaves a barrier too high, and a missed site too low. Searched twice as hard from another seed, 11 barriers under 2.8 eV moved by a mean of 7% (37% at worst). Higher ones are usually too high: 11 moved by a mean of 12% (39% at worst), mostly downwards. The RPA, at r²SCAN's structures, differed from 113 full shells' barriers by a mean of 4%, and VASP's r²SCAN from 14 barriers by 1%. In cells four times as large, 9 barriers at charge +1 moved by a mean of 1.4%, and 3 other saddles weren't found again. Real films have rarer and deeper traps, and other defects, than a few small cells do.", "film_alone": {"atoms_in_a_cell": {"Si": 40, "C": 44, "H": 60}, "density_g_per_cm3": 1.98, "r²SCAN_permittivity_at_Γ_as_a_median_of_three_cells": {"static": 5.76, "optical": 4.25}, "gap_at_Γ_eV": {"r²SCAN": 3.09, "r²SCAN+rVV10": 3.06, "PBEsol": 2.67, "HSE06": 3.7, "DD-PBE0": 4.37}}, "definitions": "A cell's barrier is the highest top on the lowest chain of hops found that takes the guest from its lowest site to a site at least 10 Å away, and counts from the lowest site. The search, in r²SCAN, pulled the guest from the low sites in many directions, ran elastic bands between some of them, converged the saddles that mattered, and relaxed to both sides of each. The other methods were run only at the first site and r²SCAN's one or two highest tops, so they can miss their own highest. It's that atom's own barrier, with no field and no other defect. The charge is the whole cell's, and the barrier has no correction for its images. The film's strain energy is that of its atoms as they stand, with the guest taken away, over the untouched film. Its lasting change compares the last site with the first, each emptied and relaxed. Two of the film's atoms count as bonded up to 0.33 Å over their covalent radii's sum, unless both are Si, Ge, B or P and they share two or more N, O or C neighbours. A bond is listed as broken or made only if their distance also changes by over 0.5 Å, and a metal's contacts with metals, Si or Ge aren't listed.", "this_charge's_mean_energy_over_the_stablest_at_mid-gap_eV": {"r²SCAN": 0.0, "HSE06": 0.0}, "mean_barrier_eV": {"r²SCAN": 2.49, "r²SCAN+rVV10": 2.49, "PBEsol": 2.31, "HSE06": 2.47, "DD-PBE0": 2.48}, "methods_spread_percent_of_r²SCAN's": 7, "methods_agree_on_the_cells'_order": true, "rates": {"about": "log₁₀ of the rate a second of such a move, from each method's mean barrier, with an assumed prefactor of 10¹³ a second, no field, and the film and the charge unchanged. An error of 0.2 eV is 1.5 powers of ten at 400 °C.", "100 °C": {"r²SCAN": -20.6, "r²SCAN+rVV10": -20.6, "PBEsol": -18.2, "HSE06": -20.4, "DD-PBE0": -20.5, "r²SCAN's_slowest_and_fastest_cells": [-28.9, -11.6]}, "400 °C": {"r²SCAN": -5.6, "r²SCAN+rVV10": -5.6, "PBEsol": -4.3, "HSE06": -5.5, "DD-PBE0": -5.6, "r²SCAN's_slowest_and_fastest_cells": [-10.2, -0.7]}}, "by_cell": {"cell 1": {"search": "6 paths that a learned potential proposed, 323 pulls (132 of them drawing together atoms of the film that had lost a bond) and 12 bands met 153 sites and 38 converged saddles, in 16,943 force calls, of which the last 7,562 gained little or nothing.", "barrier_eV": {"r²SCAN": 3.1, "r²SCAN+rVV10": 3.12, "PBEsol": 2.79, "HSE06": 3.04, "DD-PBE0": 3.05}, "r²SCAN": {"lowest_site": {"film's_bonds_changed": {"broken": {"Si–C": 1}}, "neighbours_Å": "C 2.34, Si 2.65", "cell's_moment_μB": 1.0, "guest's_Hirshfeld_moment_μB": 0.66, "lowest_empty_level": {"over_the_film's_valence_edge_eV": 1.83, "share_on_the_guest": 0.45}, "film's_strain_energy_eV": 3.3, "atoms_within_3.6_Å_of_the_guest_xyz": "C -0.98 0.32 2.10; H 2.30 1.06 0.54; Si -2.07 1.52 -0.66; H 0.80 -2.37 1.08; H -0.45 -0.40 2.73; H -1.93 -2.27 0.37; H 2.70 -1.34 0.65; H 0.72 -0.53 -2.97; Si -2.72 -0.32 1.74; H -0.23 3.08 -1.00; H 2.96 -0.10 -1.39; H 1.15 2.79 1.27; H 1.65 2.32 -1.74; H -1.66 -1.17 -2.78; C -1.20 3.20 -0.51; H -0.66 -3.30 -0.94; H 1.26 -0.88 3.22"}, "highest_top": {"distance_from_the_lowest_site_Å": 10.5, "film's_bonds_changed_since_then": {"broken": {"Si–C": 1}, "made": {"Si–C": 1}}, "neighbours_Å": "C 2.23, H 2.25, Si 2.90", "cell's_moment_μB": 1.0, "guest's_Hirshfeld_moment_μB": 1.06, "highest_filled_level": {"over_the_film's_valence_edge_eV": 0.87, "share_on_the_guest": 0.37}, "lowest_empty_level": {"over_the_film's_valence_edge_eV": 1.99, "share_on_the_guest": 0.43}, "film's_strain_energy_eV": 4.0, "atoms_within_3.6_Å_of_the_guest_xyz": "C 1.78 1.19 -0.59; H -1.13 -0.03 -1.95; H 2.63 0.57 -0.33; H 0.96 0.76 2.44; H 1.81 2.10 -0.01; H -2.08 1.20 1.45; Si -1.51 0.28 2.46; H 1.62 -0.44 -2.41; C -1.74 -1.49 1.95; Si 1.68 1.03 -2.42; H 2.69 0.21 1.71; C -1.42 -0.51 -2.89; C 0.17 0.74 3.18; H -1.88 2.17 -2.09"}, "hops": [{"top_eV": 2.37, "neighbours_at_the_top_Å": "Si 2.94", "next_site_eV": 0.23, "neighbours_there_Å": "H 1.80, Si 2.63", "guest_moves_Å": 5.7, "film's_largest_move_Å": 3.9, "lesser_sites_passed": 1}, {"top_eV": 0.8, "top_is": "the highest point of a pull or a band, as no saddle converged", "neighbours_at_the_top_Å": "H 1.82, Si 2.60", "next_site_eV": 0.27, "neighbours_there_Å": "H 1.81, Si 2.64", "guest_moves_Å": 0.4, "film's_largest_move_Å": 2.4}, {"top_eV": 1.54, "neighbours_at_the_top_Å": "H 1.81, H 2.02, Si 2.70", "next_site_eV": 1.34, "neighbours_there_Å": "H 1.80, H 1.81, Si 2.65", "guest_moves_Å": 0.1, "film's_largest_move_Å": 1.6}, {"top_eV": 1.92, "neighbours_at_the_top_Å": "H 1.81, H 1.92", "next_site_eV": 0.98, "neighbours_there_Å": "H 1.80, Si 2.71", "guest_moves_Å": 2.1, "film's_largest_move_Å": 2.3, "lesser_sites_passed": 1}, {"top_eV": 2.74, "neighbours_at_the_top_Å": "H 1.97, Si 2.86", "next_site_eV": 1.13, "neighbours_there_Å": "C 2.25, Si 2.62", "guest_moves_Å": 2.0, "film's_largest_move_Å": 2.2}, {"top_eV": 3.1, "neighbours_at_the_top_Å": "C 2.23, H 2.25, Si 2.90", "next_site_eV": 2.04, "neighbours_there_Å": "C 2.28", "guest_moves_Å": 3.1, "film's_largest_move_Å": 2.0}], "film's_bonds_changed_at_the_end": {"broken": {"Si–C": 1}, "made": {"Si–C": 1}}, "lasting_change_in_the_film_eV": 0.0}}, "cell 2": {"search": "10 paths that a learned potential proposed, 210 pulls (15 of them drawing together atoms of the film that had lost a bond) and 15 bands met 96 sites and 35 converged saddles, in 9,534 force calls, of which the last 3,837 gained little or nothing.", "barrier_eV": {"r²SCAN": 2.54, "r²SCAN+rVV10": 2.54, "PBEsol": 2.16, "HSE06": 2.47, "DD-PBE0": 2.48}, "r²SCAN": {"lowest_site": {"film's_bonds_changed": {"broken": {"Si–C": 1}}, "neighbours_Å": "C 2.29, Si 2.59", "cell's_moment_μB": 1.0, "guest's_Hirshfeld_moment_μB": 0.65, "highest_filled_level": {"over_the_film's_valence_edge_eV": 0.37, "share_on_the_guest": 0.47}, "lowest_empty_level": {"over_the_film's_valence_edge_eV": 1.71, "share_on_the_guest": 0.46}, "film's_strain_energy_eV": 3.43, "atoms_within_3.6_Å_of_the_guest_xyz": "C 0.83 0.84 1.96; H 1.53 -1.19 1.58; Si 0.51 2.30 -1.09; H -1.64 1.91 0.97; H 0.33 1.81 2.00; H 0.34 0.20 2.69; H -1.71 -1.89 -1.04; H -2.11 -0.25 1.99; H -1.77 0.36 -2.44; H -0.17 0.46 -3.13; C 2.26 -1.95 1.32; H -0.47 -1.72 2.84; H 2.42 -1.89 -1.49; H -0.47 2.62 -2.16; C 2.22 2.11 -1.85; H 1.72 -2.89 1.23"}, "highest_top": {"distance_from_the_lowest_site_Å": 0.9, "film's_bonds_changed_since_then": {"made": {"Si–C": 1}}, "neighbours_Å": "H 1.85, H 2.19, Si 3.02", "cell's_moment_μB": 1.0, "guest's_Hirshfeld_moment_μB": 0.59, "film's_strain_energy_eV": 1.7, "atoms_within_3.6_Å_of_the_guest_xyz": "H 1.17 1.15 -0.86; H -1.13 -1.62 -0.94; H 1.13 0.74 2.14; H -1.10 1.01 -2.19; H -1.50 0.35 2.35; H 2.16 -0.53 1.75; Si 1.52 2.39 0.13; C -2.17 -1.73 -0.62; Si -2.97 -0.33 0.41; C 1.66 1.66 1.91; H -0.98 2.52 1.37; H 0.49 1.08 -2.89; H -0.02 -2.57 -2.00; H 0.11 -1.08 3.10; C -0.56 0.90 -3.13; H -0.46 -2.58 2.04; C -2.52 0.02 2.21; H -2.79 1.13 -1.63; C 2.89 -1.31 1.60; H 1.04 2.42 2.40; H 3.11 -1.29 -1.21; H 2.34 -2.24 1.52"}, "hops": [{"top_eV": 2.54, "neighbours_at_the_top_Å": "H 1.85, H 2.19, Si 3.02", "next_site_eV": 1.6, "neighbours_there_Å": "H 1.80, H 2.37, Si 2.54, Si 3.09", "guest_moves_Å": 0.8, "film's_largest_move_Å": 3.7, "lesser_sites_passed": 1}, {"top_eV": 2.52, "neighbours_at_the_top_Å": "H 2.10, H 2.36", "next_site_eV": 0.79, "neighbours_there_Å": "H 1.80, Si 2.54", "guest_moves_Å": 4.4, "film's_largest_move_Å": 2.5, "lesser_sites_passed": 1}, {"top_eV": 1.47, "neighbours_at_the_top_Å": "H 2.07, H 2.11", "next_site_eV": 0.98, "neighbours_there_Å": "H 1.80, Si 2.61", "guest_moves_Å": 1.4, "film's_largest_move_Å": 1.9, "lesser_sites_passed": 1}, {"top_eV": 1.78, "neighbours_at_the_top_Å": "H 1.99, H 2.23", "next_site_eV": 0.69, "neighbours_there_Å": "H 1.79, Si 2.57", "guest_moves_Å": 1.4, "film's_largest_move_Å": 2.2}, {"top_eV": 2.26, "neighbours_at_the_top_Å": "H 1.84, H 2.31", "next_site_eV": 0.77, "neighbours_there_Å": "H 1.80, C 2.27", "guest_moves_Å": 4.9, "film's_largest_move_Å": 2.2, "lesser_sites_passed": 3}, {"top_eV": 2.16, "neighbours_at_the_top_Å": "H 1.85", "next_site_eV": 1.78, "neighbours_there_Å": "H 2.17, Si 2.98", "guest_moves_Å": 0.9, "film's_largest_move_Å": 1.6, "lesser_sites_passed": 1}], "film's_bonds_changed_at_the_end": {"made": {"Si–C": 1}}, "lasting_change_in_the_film_eV": 0.0}}, "cell 3": {"search": "162 pulls and 21 bands met 53 sites and 7 converged saddles, in 5,604 force calls, of which the last 3,799 gained little or nothing.", "barrier_eV": {"r²SCAN": 1.82, "r²SCAN+rVV10": 1.8, "PBEsol": 1.97, "HSE06": 1.9, "DD-PBE0": 1.91}, "r²SCAN": {"lowest_site": {"film's_bonds_changed": {"broken": {"Si–C": 2}, "made": {"Si–C": 1}}, "neighbours_Å": "C 2.25, Si 2.60", "cell's_moment_μB": 1.0, "guest's_Hirshfeld_moment_μB": 0.69, "highest_filled_level": {"over_the_film's_valence_edge_eV": 0.26, "share_on_the_guest": 0.44}, "lowest_empty_level": {"over_the_film's_valence_edge_eV": 1.57, "share_on_the_guest": 0.48}, "film's_strain_energy_eV": 2.72, "atoms_within_3.6_Å_of_the_guest_xyz": "C 0.86 0.88 1.89; Si -1.34 2.22 0.12; H 1.91 0.63 1.72; H 0.14 -2.73 0.05; H -0.29 2.23 -1.97; H 1.41 -2.41 -1.14; H 2.82 -1.19 0.39; H 0.16 -1.53 2.92; H 2.68 1.79 -0.74; C 0.86 -3.20 -0.62; C -1.20 2.75 -1.64; Si 0.70 2.76 1.98; Si 0.59 -0.18 3.42; H -2.16 -1.08 2.57; H -3.48 -0.11 0.79; Si -3.16 1.32 1.02; H 2.45 -1.63 2.04"}, "highest_top": {"distance_from_the_lowest_site_Å": 9.7, "film's_bonds_changed_since_then": {"made": {"Si–C": 1}}, "neighbours_Å": "H 1.90", "cell's_moment_μB": 1.0, "guest's_Hirshfeld_moment_μB": 0.7, "highest_filled_level": {"over_the_film's_valence_edge_eV": 1.3, "share_on_the_guest": 0.42}, "lowest_empty_level": {"over_the_film's_valence_edge_eV": 2.06, "share_on_the_guest": 0.43}, "film's_strain_energy_eV": 0.9, "atoms_within_3.6_Å_of_the_guest_xyz": "H 0.08 -0.96 -1.64; H 0.27 2.33 0.64; H -2.49 -0.44 -0.81; H 2.40 0.93 0.90; H 0.72 -2.54 0.88; H -0.08 2.52 -1.27; H 1.39 1.80 -1.91; H -2.39 -1.83 0.28; Si 0.77 -2.51 -1.52; H -2.06 2.39 -0.11; C -2.87 -1.45 -0.63; H -2.06 1.06 -2.36; C 0.87 2.75 -1.73; C 1.31 -3.13 0.18; H -1.56 -2.37 1.93; C 0.03 3.22 1.24; H -0.39 2.81 2.17"}, "hops": [{"top_eV": 1.55, "neighbours_at_the_top_Å": "Si 2.93", "next_site_eV": 1.44, "neighbours_there_Å": "none (the nearest is H at 2.42)", "guest_moves_Å": 1.6, "film's_largest_move_Å": 1.1}, {"top_eV": 1.75, "neighbours_at_the_top_Å": "H 2.19", "next_site_eV": 0.54, "neighbours_there_Å": "H 1.81, Si 2.62", "guest_moves_Å": 5.2, "film's_largest_move_Å": 2.0, "lesser_sites_passed": 1}, {"top_eV": 1.68, "neighbours_at_the_top_Å": "H 1.92", "next_site_eV": 0.61, "neighbours_there_Å": "none (the nearest is H at 2.52)", "guest_moves_Å": 3.6, "film's_largest_move_Å": 2.0, "lesser_sites_passed": 1}, {"top_eV": 1.82, "neighbours_at_the_top_Å": "H 1.90", "next_site_eV": 0.68, "neighbours_there_Å": "H 1.79, Si 2.62", "guest_moves_Å": 2.6, "film's_largest_move_Å": 1.8}], "film's_bonds_changed_at_the_end": {"broken": {"Si–H": 1}, "made": {"Si–C": 1}}, "lasting_change_in_the_film_eV": 0.0}}}, "run_times": ["further relaxations at one charge, in r²SCAN at the searches' cutoff, in our DFT code, 3 runs (145 atoms): 113 to 143 s each on one H100.", "a stretch of the search for hops, in r²SCAN at the searches' cutoff, in our DFT code, 5 runs (145 atoms): 737 to 2,155 s each on one H100.", "searches for saddles and their ends with a learned potential, and not DFT, 4 runs (145 atoms): 205 to 340 s each on one shared H100.", "saddles from proposed paths, in r²SCAN at the searches' cutoff, in our DFT code, 2 runs (145 atoms): 324 to 344 s each on one H100.", "bands that could complete a lower chain, in r²SCAN at the searches' cutoff, in our DFT code, 2 runs (145 atoms): 27 to 79 s each on one H100.", "single points in r²SCAN, with the search for lower states, in our DFT code, 10 runs (144 to 145 atoms): 186 to 937 s each on 8 vCPUs (AMD EPYC 9755).", "single points in r²SCAN, then r²SCAN+rVV10, then PBEsol, with the search for lower states, in our DFT code, 8 runs (145 atoms): 199 to 487 s each on 8 vCPUs (AMD EPYC 9755).", "single points in HSE06, then DD-PBE0, with the search for lower states, in our DFT code, 8 runs (145 atoms): 20 to 35 s each on one H100.", "relaxations of the film with the guest taken out, in r²SCAN at the searches' cutoff, in our DFT code, 3 runs (144 atoms): 317 to 354 s each on 4 vCPUs (AMD EPYC 9755)."]}